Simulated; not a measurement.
{"material": "amorphous Al₃₃Ge₂₈Si₂₆La₁₃ oxide", "family": "silicate glasses and oxynitrides", "design": {"base": "Al", "second": "La", "second_percent": 13, "third": "Si", "third_percent": 26, "fourth": "Ge", "fourth_percent": 28, "nitrogen": 0}, "nominal_atomic_percent": {"Al": 11.91, "Ge": 10.11, "La": 4.69, "O": 63.9, "Si": 9.39}, "method": "One cell of this glass, which learned potentials quenched from the melt and DFT then relaxed. One cell's values scatter about the glass's. Springs kept the hot anions from pairing. So fast a quench leaves more disorder than a real glass has, and the composition may really crystallise or unmix. VASP then calculated the cells in r²SCAN+rVV10 at one k-point, without spin. A cell counts as relaxed if no force is over 0.15 eV/Å. A learned potential proposes how the ions follow a strain or a field, and directions in which it slides are pinned. That can leave one cell's modulus a fifth too high. The moduli are Voigt's averages, an upper bound. Neighbours are counted within 1.32 times the cation's usual distance to its three nearest anions, and their means are over the cations. The mean bond length averages each kind of bond's median. The formation energy is from the elements' crystals and molecules, whose runs had their own cutoff and k-meshes, with no correction. ε∞ and the Born charges are plain r²SCAN's. The spectrum is VASP's r²SCAN+U, with a U of 3 eV on La's 4f shell, in Dudarev's form. It is of independent electrons on a 2×2×2 mesh, with the empty bands raised by HSE06's shift from r²SCAN+U's levels. Tauc's line is fitted where α is 30,000 to 200,000 per cm, and no gap is given where it ends well below the cells' lowest transitions. The index is at 633 nm, from ε∞ in a finite field, with that spectrum's dispersion.", "check_against_measurements": {"summary": "Against measurements on dense films and bulk glasses of oxides and oxynitrides, this method's mean error, and its root-mean-square error in a change, were: density 1% low and 5% (45 cases); Young's modulus 18% low and 21% (29 cases); index 1% high and 3% (34 cases); dielectric constant κ 3% low and 37% (76 cases); Tauc gap 13% low and 23% (31 cases, and 1 with no value). Over amorphous materials of all sorts, they were 1% high and 2% for 50 bond lengths, and 1% high and 13% for 53 coordination numbers. No formation energy or thermal conductivity was compared. Those cases had no U on La, so the Tauc gap and the index with it haven't been compared with measurements.", "properties": {"density": {"bar": "met", "least_change_taken_as_resolved": "12%"}, "Young's modulus": {"bar": "missed, with an error in a change of 21% (23% among films), against a bar of 11% and 64% for predicting no change", "least_change_taken_as_resolved": "26%"}, "refractive index": {"bar": "missed, with an error in a change of 4.1% among films, against a bar of 3.5% and 19% for predicting no change", "least_change_taken_as_resolved": "7%"}, "dielectric constant κ": {"bar": "missed, with an error in a change of 37% (45% among films), against a bar of 15% and 90% for predicting no change", "least_change_taken_as_resolved": "45%"}, "Tauc gap": {"bar": "missed, with an error in a change of 23%, against a bar of 9% and 39% for predicting no change", "least_change_taken_as_resolved": "26%"}, "mean bond length": {"bar": "missed, with an error in a change of 2.7% among films, against a bar of 2% and 22% for predicting no change", "least_change_taken_as_resolved": "4%"}, "mean coordination number": {"bar": "missed, with an error in a change of 13% (15% among films), against a bar of 10% and 69% for predicting no change", "least_change_taken_as_resolved": "17%"}}}, "atoms_in_the_cell": {"Al": 12, "Ge": 10, "La": 4, "O": 64, "Si": 10}, "density_g_per_cm3": 3.774, "youngs_modulus_gpa": 92.463, "mean_coordination": 4.694, "mean_bond_length_angstrom": 1.897, "formation_energy_ev_per_atom": -2.759, "static_dielectric_constant": 9.599, "refractive_index": 1.702, "tauc_gap_ev": 5.359, "bulk_modulus_gpa": 75.012, "shear_modulus_gpa": 35.712, "electronic_dielectric_constant": 2.845, "hse06_gap_between_levels_at_gamma_ev": 5.023, "failures": [], "structure_from_the_learned_potential": {"cubic_cell_side_angstrom": 10.869, "positions_angstrom": {"Al": [[10.353, 1.906, 9.527], [3.01, 1.769, 1.666], [10.593, 1.607, 2.126], [10.721, 7.331, 7.193], [6.353, 8.57, 7.141], [0.694, 7.412, 4.256], [1.226, 4.716, 2.472], [7.696, 3.702, 5.085], [9.856, 5.549, 4.687], [8.068, 7.111, 1.489], [1.482, 10.29, 2.359], [6.529, 10.207, 4.303]], "Ge": [[9.419, 9.415, 3.133], [5.633, 7.877, 10.637], [6.863, 5.402, 7.843], [5.194, 2.588, 10.554], [4.985, 2.158, 4.408], [4.627, 9.69, 1.824], [9.246, 0.927, 5.064], [1.007, 9.817, 8.373], [2.055, 2.914, 5.386], [8.094, 1.434, 0.277]], "La": [[2.818, 1.954, 8.481], [4.884, 5.066, 2.592], [6.802, 1.655, 7.635], [10.046, 6.154, 10.094]], "O": [[3.404, 10.195, 6.103], [5.942, 6.277, 4.113], [2.692, 5.966, 2.324], [6.672, 6.852, 6.758], [6.927, 8.49, 9.52], [0.954, 9.653, 6.592], [8.647, 4.345, 3.708], [8.929, 8.019, 0.178], [7.973, 10.471, 0.424], [5.978, 10.216, 2.703], [10.141, 3.1, 8.221], [2.968, 4.545, 9.712], [8.443, 6.56, 4.933], [4.971, 9.431, 0.131], [4.289, 6.79, 10.324], [0.109, 5.943, 3.308], [5.205, 5.385, 8.414], [2.432, 3.581, 1.395], [2.721, 10.117, 8.69], [10.469, 8.732, 4.27], [9.248, 8.28, 7.004], [3.284, 10.76, 1.897], [8.058, 2.057, 5.573], [4.764, 0.495, 7.971], [1.465, 3.757, 6.852], [9.566, 0.164, 6.633], [9.158, 9.842, 9.034], [0.523, 0.536, 8.917], [8.793, 5.488, 1.361], [1.376, 1.193, 1.872], [6.409, 6.923, 1.017], [10.561, 3.522, 2.109], [8.012, 5.662, 9.062], [8.323, 10.529, 4.145], [4.774, 8.656, 7.755], [9.922, 1.528, 0.426], [6.122, 3.485, 4.228], [5.194, 4.354, 0.157], [10.77, 5.661, 7.96], [8.387, 1.74, 9.412], [6.513, 8.659, 5.236], [7.069, 4.095, 6.727], [7.288, 10.048, 7.273], [1.726, 10.456, 4.073], [10.421, 10.451, 2.15], [6.3, 1.489, 0.36], [1.79, 3.768, 3.954], [4.228, 2.358, 2.846], [8.194, 8.268, 2.743], [2.394, 7.635, 4.256], [1.622, 8.536, 1.939], [3.636, 1.85, 10.831], [0.874, 5.232, 0.463], [1.089, 2.848, 10.006], [4.23, 8.049, 2.365], [3.812, 2.683, 5.674], [1.609, 1.295, 6.065], [5.756, 0.732, 5.071], [10.306, 1.598, 3.932], [8.07, 2.848, 1.559], [9.834, 4.235, 5.878], [0.205, 6.587, 5.691], [0.522, 8.151, 8.685], [5.173, 2.837, 8.843]], "Si": [[4.442, 5.259, 9.814], [3.969, 10.019, 7.618], [1.819, 4.032, 10.816], [9.003, 4.043, 2.138], [10.742, 4.176, 7.219], [2.705, 7.577, 2.679], [8.889, 9.772, 7.415], [8.238, 9.283, 10.254], [1.905, 10.58, 5.605], [6.951, 7.043, 5.052]]}}, "structure_relaxed_by_dft": {"cubic_cell_side_angstrom": 10.859, "positions_angstrom": {"Al": [[10.336, 1.895, 9.524], [3.013, 1.763, 1.664], [10.586, 1.599, 2.112], [10.714, 7.335, 7.186], [6.415, 8.552, 7.301], [0.697, 7.407, 4.249], [1.215, 4.716, 2.462], [7.702, 3.721, 5.085], [9.846, 5.549, 4.682], [8.057, 7.1, 1.468], [1.483, 10.287, 2.339], [6.522, 10.188, 4.345]], "Ge": [[9.406, 9.407, 3.133], [5.609, 7.877, 10.581], [6.833, 5.371, 7.85], [5.191, 2.595, 10.553], [4.992, 2.167, 4.404], [4.654, 9.692, 1.81], [9.25, 0.945, 5.046], [1.01, 9.799, 8.384], [2.048, 2.907, 5.378], [8.075, 1.422, 0.283]], "La": [[2.808, 1.937, 8.481], [4.881, 5.085, 2.62], [6.787, 1.656, 7.612], [10.016, 6.091, 10.065]], "O": [[3.398, 10.141, 6.085], [5.924, 6.3, 4.145], [2.686, 5.962, 2.297], [6.687, 6.849, 6.808], [6.925, 8.472, 9.414], [0.952, 9.625, 6.594], [8.651, 4.347, 3.704], [8.904, 7.99, 0.137], [7.94, 10.439, 0.398], [5.991, 10.187, 2.731], [10.13, 3.11, 8.24], [2.948, 4.532, 9.712], [8.422, 6.528, 4.968], [5.023, 9.459, 0.106], [4.243, 6.804, 10.312], [0.106, 5.949, 3.3], [5.173, 5.4, 8.416], [2.418, 3.57, 1.408], [2.725, 10.106, 8.68], [10.464, 8.73, 4.271], [9.232, 8.28, 7.009], [3.297, 10.754, 1.887], [8.053, 2.068, 5.551], [4.75, 0.502, 7.936], [1.453, 3.738, 6.854], [9.593, 0.186, 6.614], [9.182, 9.849, 9.018], [0.534, 0.54, 8.914], [8.767, 5.471, 1.36], [1.378, 1.188, 1.853], [6.406, 6.93, 0.967], [10.556, 3.517, 2.097], [7.974, 5.575, 9.094], [8.315, 10.524, 4.148], [4.783, 8.644, 7.784], [9.906, 1.514, 0.422], [6.13, 3.497, 4.213], [5.176, 4.367, 0.17], [10.748, 5.658, 7.941], [8.366, 1.736, 9.405], [6.538, 8.665, 5.296], [7.045, 4.086, 6.712], [7.305, 10.076, 7.278], [1.722, 10.441, 4.054], [10.408, 10.449, 2.148], [6.279, 1.489, 0.396], [1.756, 3.784, 3.963], [4.223, 2.358, 2.844], [8.202, 8.239, 2.733], [2.392, 7.649, 4.205], [1.625, 8.549, 1.877], [3.626, 1.858, 10.823], [0.859, 5.216, 0.473], [1.074, 2.832, 10.007], [4.231, 8.038, 2.307], [3.811, 2.709, 5.661], [1.62, 1.276, 6.055], [5.751, 0.739, 5.088], [10.311, 1.619, 3.912], [8.068, 2.822, 1.581], [9.819, 4.225, 5.869], [0.205, 6.588, 5.684], [0.523, 8.127, 8.684], [5.181, 2.842, 8.839]], "Si": [[4.411, 5.264, 9.818], [3.972, 9.997, 7.602], [1.808, 4.011, 10.816], [8.998, 4.032, 2.139], [10.727, 4.166, 7.214], [2.7, 7.581, 2.623], [8.906, 9.793, 7.394], [8.243, 9.268, 10.21], [1.902, 10.547, 5.592], [6.941, 7.056, 5.101]]}}, "run_times": ["melt and quench on the learned potential PET-MAD-S 1.6 (with VASP's single points, to correct its pressure), 6 runs (97 to 102 atoms): 11,774 to 17,745 s each on 4 vCPUs (AMD EPYC).", "r²SCAN+rVV10 relaxation in VASP, 6 runs (97 to 102 atoms): 409 to 2,652 s each on 16 vCPUs (AMD EPYC, Intel Xeon).", "r²SCAN response to a field in VASP, 4 runs (97 to 102 atoms): 1,169 to 3,343 s each on 16 vCPUs (AMD EPYC, Intel Xeon).", "r²SCAN+rVV10 force constants in VASP, 4 runs (97 to 102 atoms): 1,196 to 1,585 s each on 16 vCPUs (AMD EPYC, Intel Xeon).", "r²SCAN+rVV10 elastic constants in VASP, 6 runs (97 to 102 atoms): 1,831 to 3,037 s each on 16 vCPUs (AMD EPYC, Intel Xeon).", "HSE06 levels in VASP, 4 runs (97 to 102 atoms): 241 to 346 s each on 16 vCPUs (AMD EPYC, Intel Xeon).", "r²SCAN+U levels in VASP, 4 runs (97 to 102 atoms): 149 to 268 s each on 4 vCPUs (AMD EPYC, Intel Xeon).", "r²SCAN+U optical spectrum in VASP, 4 runs (97 to 102 atoms): 508 to 804 s each on 16 vCPUs (AMD EPYC, Intel Xeon)."]}